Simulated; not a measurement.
{"formula": "Tl3Ca2PaSe6", "space_group": "C2/m", "property": "Bader charges", "method": {"name": "r²SCAN+rVV10, with Bader's analysis of the density", "program": "our DFT code", "known_error": "In our tests on over 100 crystals, our DFT code's and VASP's mean charges of an element differed by 0.01 e in the median, and by about 0.3 e at most, in perchlorates, where our DFT code's match a calculation with all the electrons."}, "notes": ["A Bader charge is not an oxidation state: in a salt it's usually smaller, and in an alloy it also counts how the atoms share the space.", "Our own script averages the atoms' charges, and gives any maximum of the density on a bond between two like atoms of a non-metal or metalloid to those atoms.", "The values leave out spin–orbit coupling.", "The remaining notes are on the crystal's structure and ground state.", "Few compounds of Pa have been made, so a missing competing phase is likelier than usual.", "The gap in r²SCAN+rVV10 is typically 20 to 30% too narrow, by our tests.", "With spin–orbit coupling a gap in r²SCAN+rVV10 is usually too narrow, so it needn't be nearer the real one than the gap without."], "structure": {"cell": {"a": 7.277, "b": 12.566, "c": 8.006, "beta": 107.41}, "sites": [["Tl", "2a", 0, 0, 0], ["Tl", "4g", 0, 0.3296, 0], ["Ca", "4h", 0, 0.166, 0.5], ["Pa", "2d", 0, 0.5, 0.5], ["Se", "4i", 0.2569, 0, 0.7129], ["Se", "8j", 0.2262, 0.3428, 0.7062]], "relaxed_in": "r²SCAN+rVV10", "starting_structure": "a calculated one from the Alexandria database"}, "values": {"mean_charges_e": {"Tl": 0.57, "Ca": 1.49, "Pa": 2.15, "Se": -1.14}, "mean_basin_volumes_Å3": {"Tl": 30.9, "Ca": 14.0, "Pa": 20.0, "Se": 34.8}}, "ground_state": {"method": "r²SCAN+rVV10", "program": "our DFT code", "energy_above_hull_meV_per_atom": 0, "magnetic_order": "none"}, "run_times": {"this_property": ["Our DFT code, r²SCAN+rVV10 single point with Bader charges (12 atoms, 5×5×5 k-mesh): 13 s on 16 vCPUs (AMD EPYC)."]}}